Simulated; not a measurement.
{"formula": "BaCaAg2", "space_group": "P4/mmm", "property": "relaxed structure and formation energy", "method": {"name": "r²SCAN", "program": "dft", "known_error": "On alloys and other crystals with few anions or none in our tests, it missed measured formation enthalpies by 0.05 eV per atom and volumes by 1.5% on average. Its competing phases and elements may have used any of our builds. Put on one zero, their energies agreed within 0.13 meV per atom in nine of ten, but about one magnetic run in fifty ended in another state."}, "notes": ["A learned potential took the relaxation's first steps, and DFT finished it. No distortion of lower symmetry was looked for, except any that an order of spins or orbitals brings, so the crystal may be unstable against one.", "The hull is built from a list of measured and predicted phases of these elements, in the same method. Most of those were relaxed by a learned potential and then loosely by DFT, which in a few left the potential's cell as it was.", "In our tests the cohesive energies of 22 transition metals missed by 0.4 eV per atom on average, and a compound carries its elements' errors in proportion.", "The states at the Fermi level are averaged over about 0.1 eV.", "The formation energy is relative to bcc Ba, fcc Ca and fcc Ag.", "Our list of phases has no other structure of this formula, so none was compared."], "structure": {"cell": {"a": 3.921, "c": 7.622}, "sites": [["Ba", "1a", 0, 0, 0], ["Ca", "1b", 0, 0, 0.5], ["Ag", "2h", 0.5, 0.5, 0.2999]], "relaxed_in": "r²SCAN", "before_relaxation": {"source": "a calculated one from the Alexandria database", "space_group": "P4/mmm", "cell": {"a": 3.957, "c": 7.649}, "sites": [["Ba", "1a", 0, 0, 0], ["Ca", "1b", 0, 0, 0.5], ["Ag", "2h", 0.5, 0.5, 0.2979]]}}, "values": {"formation_energy_eV_per_atom": -0.252, "energy_above_hull_meV_per_atom": 34, "cohesive_energy_eV_per_atom": 2.72, "band_gap_eV": 0.0, "states_at_fermi_level_per_eV_per_atom": 0.68, "unenhanced_sommerfeld_coefficient_mJ_per_K2_per_mol_of_atoms": 1.61, "density_g_per_cm3": 5.57, "volume_Å3_per_atom": 29.3, "magnetic_order": "none", "dimensions_of_bonding": 3, "is_polar": false, "nearest_neighbours_Å": {"Ag–Ag": 3.05, "Ca–Ag": 3.16, "Ba–Ag": 3.59}, "neighbours": {"Ba": "8 Ag at 3.59 Å, 2 Ca at 3.81 Å and 4 Ba at 3.92 Å", "Ca": "8 Ag at 3.16 Å and 2 Ba at 3.81 Å", "Ag": "1 Ag at 3.05 Å, 4 Ca at 3.16 Å and 4 Ba at 3.59 Å"}, "shortest_distances_of_other_pairs_Å": {"Ca–Ca": 3.92}, "lowest_mixture_of_other_formulas": [{"formula": "BaAg", "space_group": "Pnma", "share_of_atoms": 0.5, "formation_energy_eV_per_atom": -0.267, "structure_is_from": "the Materials Project"}, {"formula": "CaAg", "space_group": "Cmcm", "share_of_atoms": 0.5, "formation_energy_eV_per_atom": -0.306, "structure_is_from": "the Materials Project"}], "energy_above_that_mixture_meV_per_atom": 34}, "notes_on_the_results": {"notes": ["No lower state came from starting with parallel or opposed spins. The first, coarse run had moments, which died in the relaxation."]}, "run_times": {"relaxation_and_ground_state": ["The learned potential PET-MAD, first guess at the structure, which DFT may not use (4 atoms): 10 s on 4 vCPUs (AMD EPYC).", "r²SCAN single point, 12 runs: from 7 s (4 atoms, 294 k-points, light settings) to 19 s (8 atoms, 192 k-points, spin-polarised, light settings) on 4 vCPUs (AMD EPYC), summing to 2.1 min.", "r²SCAN relaxation, 2 runs (4 atoms, 384 k-points, spin-polarised, 4 steps): 23 to 24 s each on 4 vCPUs (AMD EPYC).", "r²SCAN relaxation (4 atoms, 1,728 k-points, 6 steps): 13 s on 16 vCPUs (AMD EPYC).", "r²SCAN single point with band energies (4 atoms, 384 k-points, bands at 175 k-points): 12 s on 4 vCPUs (AMD EPYC).", "Together these used 17 vCPU-minutes."]}}